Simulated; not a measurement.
{"formula": "V(SO4)F", "space_group": "P-1", "property": "refractive index and optical absorption", "method": {"name": "r²SCAN+U by independent particles, moved to HSE06's gap, without excitons, local fields, phonons or spin–orbit coupling", "program": "dft", "known_error": "We have no test on magnets, and in our tests on 54 other crystals with direct gaps over 1.2 eV, it missed the refractive index measured below the gap by 3% on average."}, "notes": ["The onsets share the error of HSE06's gap. In our tests on seven magnetic oxides of Ti or V, HSE06's gap was 0.9 to 2.2 eV wider than the measured one.", "Coordinates of k are in the reciprocal axes of the conventional cell.", "The remaining notes are on the crystal's structure and ground state.", "In our tests on oxides, the gap in r²SCAN with a U missed measured ones by 0.5 eV on average, and was about as often too wide as too narrow.", "r²SCAN+U can choose the wrong magnetic order, or give one to a crystal that really has none."], "caution": "Some of these results are doubtful; see the notes after them.", "structure": {"cell": {"a": 5.151, "b": 5.187, "c": 7.269, "alpha": 108.18, "beta": 109.31, "gamma": 95.24}, "sites": [["V", "1a", 0, 0, 0], ["V", "1b", 0, 0, 0.5], ["S", "2i", 0.3336, 0.6343, 0.2622], ["O", "2i", 0.1314, 0.6699, 0.37], ["O", "2i", 0.2692, 0.761, 0.1022], ["O", "2i", 0.3113, 0.3322, 0.1634], ["O", "2i", 0.3788, 0.2468, 0.582], ["F", "2i", 0.112, 0.9425, 0.7644]], "relaxed_in": "r²SCAN+U (U = 1 eV on V)", "starting_structure": "a guess, made by putting other elements into another crystal's structure, and relaxing or resizing it with learned potentials"}, "values": {"refractive_index_at_long_wavelengths": 1.71, "electronic_permittivity": 2.92, "refractive_index_at_589_nm": 1.74, "refractive_index_at_589_nm_by_polarisation": {"at 53° from a": 1.7, "at 42° from a": 1.74, "at 54° from c": 1.78}, "birefringence_at_long_wavelengths": 0.065, "birefringence_at_589_nm": 0.076, "abbe_number": 26, "onset_of_direct_absorption_at_1_per_μm_eV": 3.31, "onset_above_band_gap_eV": 0.33, "onset_of_direct_absorption_at_10_per_μm_eV": 3.6, "direct_absorption_at_589_nm_per_μm": 0, "efficiency_of_an_ideal_solar_cell_0.5_μm_thick_by_direct_absorption_percent": 2.2}, "ground_state": {"method": "r²SCAN+U", "program": "dft", "energy_above_hull_meV_per_atom": 0, "magnetic_order": "ferromagnetic", "kind_of_order_is_decided_in_this_method": false}, "notes_on_the_results": {"notes": ["Every transition is moved up by 1.72 eV, which makes the least direct gap 3.06 eV, as in HSE06. The band gap in HSE06 is 2.98 eV, and without phonons nothing is absorbed between the two.", "The transition across r²SCAN+U's least direct gap, at the zone-boundary point k = (0.5, −0.5, 0), is forbidden or nearly so: its Kane energy 2|p|²/m is under 0.01 eV. No transition at that point up to 3.0 eV higher has a mean Kane energy of 1 eV.", "Some polarisation reaches 1 per μm at 3.26 eV, and at 3.42 eV all of them do, a spread of 0.16 eV. The first polarisation lies at 16° from b and the last at 56° from c, 71° apart.", "Up to 10 eV, the mean ε₂, smoothed by 0.1 eV, has peaks of 0.83 at 3.6 eV, 1.3 at 5.3 eV, 1.1 at 6.8 eV and 2.1 at 8.0 eV.", "Sunlight (AM1.5G) offers 2.0 mA/cm² above the band gap of 2.98 eV, of which a film 500 nm thick on a mirror, with no reflection at its front, absorbs 0.9 by direct transitions. With only the radiative loss of a perfect absorber with that gap, a film's efficiency would be 2.2%. That is as uncertain as the absorption near the edge.", "The shift exceeds the gap that it corrects, so the strength of the absorption near the edge is uncertain. Where that absorption is strong, the index is uncertain too, even at long wavelengths. In a magnet one shift for all transitions is crude, and those within an ion's own shell, which colour many such crystals, are missing.", "The remaining notes are on the crystal's structure and ground state.", "The magnetic order is undecided, since the lowest states are too close to rank with confidence.", "The gap depends on the order: in r²SCAN+U and on the same k-points, another state, with opposed spins and no net moment, has a gap that is 0.28 eV wider."]}, "run_times": {"this_property": ["HSE06 single point with band energies (14 atoms, 48 k-points, bands at 4 k-points, spin-polarised): 45 s on 16 vCPUs (AMD EPYC).", "r²SCAN+U single point with independent-particle optics (14 atoms, 280 k-points, 101 bands, k·p interpolation between the k-points, spin-polarised): 52 s on 16 vCPUs (AMD EPYC).", "r²SCAN+U single point with independent-particle optics (14 atoms, 280 k-points, 1 k-point for the optics, 28 empty bands, spin-polarised): 64 s on 16 vCPUs (AMD EPYC).", "Together these used 43 vCPU-minutes."]}}